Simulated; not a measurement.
{"formula": "C15H16O2", "space_group": "P2_1", "property": "orbital make-up of the electronic states", "method": {"name": "r²SCAN+rVV10, with Löwdin's projections of the states", "program": "our DFT code", "known_error": "In our tests on 61 crystals, our DFT code and VASP agreed within 0.05 eV on a centre and 1 point on a share nine times in ten, but another choice of orbitals often changes a share by 10 to 60% of itself, and typically moves a centre by 0.1 eV, or by 0.3 for an early metal's d and 0.7 for a metal's p."}, "notes": ["Our DFT code projects the states on free atoms' orbitals, made orthogonal by Löwdin's method, and our own script averages over energy, so counts and shares are approximate.", "A shell's centre is the mean energy of the middle 80% of its filled states, over all its element's atoms, and its marks are the means around their 10% and 90% points. Its count includes its share of the bonds, so a formally empty shell has one too.", "What a shell has below the lowest energy that is counted, as in the 2s bands of N, O and F, is left out, so its count can be short.", "Energies are from the valence-band top, and states are counted down to −12 eV. A shell may have gaps between its marks, so its centre is a mean and needn't be a level. Weight in a distant band can pull a mark far out, and the centre too.", "The shares of the highest filled and the lowest empty state are means over any states that are degenerate with them. Those within 0.3 eV can differ, since a flatter band nearby can outweigh that state.", "The rest of the states lies in shells that aren't named, such as most elements' outer s, or in no orbital, as between the atoms.", "The remaining notes are on the crystal's structure and ground state.", "In a crystal of molecules, the gap in r²SCAN+rVV10 was typically 35 to 45% narrower than by G₀W₀ in our tests."], "values": {"filled_shells": {"C 2p": {"electrons_per_atom": 2.8, "centre_eV": -4.67, "lower_mark_eV": -9.1, "upper_mark_eV": -1.8}, "H 1s": {"electrons_per_atom": 0.7, "centre_eV": -5.14, "lower_mark_eV": -9.7, "upper_mark_eV": -2.0}, "O 2p": {"electrons_per_atom": 4.6, "centre_eV": -3.9, "lower_mark_eV": -6.8, "upper_mark_eV": -0.3}}, "shares_within_0.3_eV_of_the_valence_band_top_percent": {"O 2p": 50, "C 2p": 44, "H 1s": 4, "the rest": 3}, "shares_within_0.3_eV_of_the_conduction_band_bottom_percent": {"C 2p": 62, "O 2p": 27, "H 1s": 2, "the rest": 8}, "shares_of_the_highest_filled_state_percent": {"O 2p": 50, "C 2p": 45, "H 1s": 3, "the rest": 2}, "shares_of_the_lowest_empty_state_percent": {"C 2p": 62, "O 2p": 27, "H 1s": 2, "the rest": 8}}, "structure": {"cell": {"a": 8.103, "b": 7.51, "c": 8.835, "beta": 104.47}, "sites": [["C", "2a", 0.0148, 0, 0.2839], ["C", "2a", 0.0453, 0.5598, 0.8845], ["C", "2a", 0.1019, 0.5133, 0.4712], ["C", "2a", 0.1364, 0.7372, 0.8677], ["C", "2a", 0.1358, 0.5262, 0.6462], ["C", "2a", 0.2, 0.4374, 0.9732], ["C", "2a", 0.2286, 0.6904, 0.7384], ["C", "2a", 0.2346, 0.2997, 0.8603], ["C", "2a", 0.2663, 0.5362, 0.4191], ["C", "2a", 0.2813, 0.7478, 0.0152], ["C", "2a", 0.292, 0.4026, 0.7361], ["C", "2a", 0.3543, 0.5643, 0.9951], ["C", "2a", 0.3683, 0.2926, 0.6278], ["C", "2a", 0.3792, 0.5709, 0.8255], ["C", "2a", 0.4045, 0.3974, 0.4904], ["H", "2a", 0.0086, 0.6141, 0.4161], ["H", "2a", 0.0556, 0.0666, 0.0539], ["H", "2a", 0.0424, 0.3841, 0.4343], ["H", "2a", 0.0528, 0.8525, 0.8412], ["H", "2a", 0.1783, 0.379, 0.0793], ["H", "2a", 0.2381, 0.7621, 0.1223], ["H", "2a", 0.2377, 0.5321, 0.2917], ["H", "2a", 0.2545, 0.8041, 0.6711], ["H", "2a", 0.2799, 0.1831, 0.5842], ["H", "2a", 0.3138, 0.6705, 0.4514], ["H", "2a", 0.369, 0.8562, 0.0094], ["H", "2a", 0.4172, 0.3009, 0.401], ["H", "2a", 0.4658, 0.5221, 0.0851], ["H", "2a", 0.4858, 0.2302, 0.6949], ["H", "2a", 0.4718, 0.9632, 0.4716], ["H", "2a", 0.5081, 0.6028, 0.8176], ["O", "2a", 0.1564, 0.9505, 0.3516], ["O", "2a", 0.22, 0.1395, 0.8679]], "relaxed_in": "r²SCAN+rVV10", "starting_structure": "a measured one from the Crystallography Open Database"}, "ground_state": {"method": "r²SCAN+rVV10", "program": "our DFT code", "energy_above_hull_meV_per_atom": 179, "magnetic_order": "none"}, "run_times": {"this_property": ["Our DFT code, r²SCAN+rVV10 single point with density of states (66 atoms, 48 k-points, 392-point k-mesh for the density of states): 2.9 min on 16 vCPUs (AMD EPYC)."]}}